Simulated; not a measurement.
{"formula": "YMg2Ru", "space_group": "Cmcm", "property": "plasma frequency and Fermi velocity", "method": {"name": "r²SCAN", "program": "The DFT code and BoltzTraP2 26.3.1", "known_error": "In our tests on 28 metals, its plasma frequencies missed the measured ones by 13% in the median and were mostly too high, most of all in the magnets Fe and FeSn, at 1.7 and 2.6 times the measured."}, "notes": ["BoltzTraP2 interpolated the bands from 535 irreducible k-points. The sums over the Fermi surface are at 300 K, without spin–orbit coupling. The plasma frequency is Drude's, unscreened. All electrons are taken to have one mean free path λ, which isn't calculated. Correlations that make electrons heavier are left out."], "values": {"plasma_frequency_eV": 3.87, "rms_fermi_velocity_1e5_m_per_s": 4.49, "resistivity_times_mean_free_path_1e-16_ohm_m2": 16.0, "lowest_plasma_frequency_eV": 3.65, "highest_plasma_frequency_eV": 4.05, "resistivity_times_mean_free_path_along_best_axis_1e-16_ohm_m2": 13.3, "resistivity_times_mean_free_path_along_worst_axis_1e-16_ohm_m2": 19.4}, "structure": {"cell": {"a": 4.139, "b": 9.828, "c": 8.387}, "sites": [["Y", "4c", 0, 0.0592, 0.25], ["Mg", "8f", 0, 0.3437, 0.0579], ["Ru", "4c", 0, 0.7627, 0.25]], "relaxed_in": "r²SCAN", "starting_structure": "a calculated one from the Alexandria database"}, "ground_state": {"method": "r²SCAN", "program": "dft", "energy_above_hull_meV_per_atom": 47, "magnetic_order": "none"}, "notes_on_the_results": {"notes": ["The plasma frequency is 4.05 eV along a, 3.91 along c and 3.65 along b, with a root mean square of 3.87. On their own k-mesh, these sums have 0.61 states per eV and atom at the Fermi level.", "The resistivity times λ is 13.3 × 10⁻¹⁶ Ω m² along a, 16.4 along c and 19.4 along b, with a harmonic mean of 16.0."]}, "run_times": {"this_property": ["r²SCAN single point with band energies (8 atoms, 240 k-points, bands at 90 k-points): 18 s on 4 vCPUs (AMD EPYC).", "r²SCAN single point with band energies, 4 runs (8 atoms, 240 k-points): from 8 s (bands at 220 k-points) to 12 s (bands at 535 k-points) on 16 vCPUs (AMD EPYC), summing to 41 s.", "BoltzTraP2, band interpolation and Boltzmann transport, 3 runs (8 atoms, 6 bands): from 4 s (90 irreducible k-points) to 8 s (535 irreducible k-points) on 4 vCPUs (AMD EPYC), summing to 17 s.", "Together these used 13 vCPU-minutes."]}}